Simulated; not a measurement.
{"subject": "Diffusion of one W adatom at a close-packed step of Ir(100)", "series": ["Adatoms at a close-packed step of Ir(100), in which the adatom changes", "W adatoms at a close-packed step of metals' fcc (100) faces, in which the substrate's metal changes"], "substrate": "The cell has Ir₈₀ and one adatom, in 10.84 × 12.42 Å at 84°, and is 23.5 Å high. It was cut from the fcc crystal (a = 3.834 Å in r²SCAN+rVV10), with close-packed rows along x, and its lowest 40 atoms are held. The slab is the vicinal (9 1 1) face, whose straight steps have no kinks and lie only four or five rows apart. The clean slab was relaxed in each semilocal method, also from one random shake, which found nothing lower by over 0.02 eV. No other reconstruction was tried, whatever the real face does.", "method": {"r²SCAN+rVV10": "Plane-wave PAW in the DFT code, with a cutoff of 570 eV (the middle of a smooth one), 3 × 3 k-points centred on Γ, Gaussian smearing of 0.15 eV extrapolated to zero, and a dipole correction. Spin is collinear, with a free moment. Each site and saddle is converged to 0.03 eV/Å on DFT's own forces, and each saddle's DFT curvature along its path is negative or nearly zero, unless a doubt says otherwise. Forces had an SCF tolerance of 1e-6 eV an atom, which is looser than the default. Each energy had the default, and the program's search for lower electronic states.", "PBEsol": "Converged in the same way at its own lattice constant (-0.1%), with a cutoff of 420 eV. Its points began at r²SCAN+rVV10's, and it had no search of its own for other sites or paths.", "RPBE": "Converged in the same way at its own lattice constant (+1.4%), with a cutoff of 420 eV. Its points began at r²SCAN+rVV10's, and it had no search of its own for other sites or paths.", "search": "The learned potential PET-MAD-S v1.6.0 and then PET-OMAD-S v1.0.0, corrected to this case's 46 r²SCAN+rVV10 points, proposed the structures. From 25 unlike places it found 5 sites and traced 7 paths between sites, and 3 exchanges with one surface atom, of which DFT followed the lowest if it came within about 0.6 eV of the hops. Every energy here is DFT's, but which sites a saddle joins, and the stability of each point in other directions, rest on that corrected potential.", "left_out": "The energies have no zero-point or thermal part, and no spin–orbit coupling. The cell is neutral, and the surface has no defects but those named."}, "known_errors": ["Against 5 measured barriers along steps, r²SCAN+rVV10's median error is 35% (0.27 eV), and against 10 measured Ehrlich–Schwoebel barriers it is 0.15 eV (120% of their mean size), with 0.68 eV the worst. PBEsol's are 39% and 136%, and RPBE's 30% and 98%. Always guessing the median measured value would err by 18% and 0.05 eV (44%), so both miss our marks. It was noticed afterwards that one measured descent probably counts from a trap at the step's brink. Counted so, r²SCAN+rVV10's median error falls to 0.10 eV (85%), which still misses. Real steps have kinks, at which descent can be easier. On flat faces, mostly of metals, r²SCAN+rVV10's barriers have a median error of 26% against 87 measurements, which misses our mark of 20%.", "Against 26 measured adsorption energies of metal atoms, nearly all on metals, r²SCAN+rVV10's median error is 26% (0.53 eV; always guessing the measured median gives 15%), and it binds too strongly in 21. That misses our mark of 10%.", "A harder search from other starts, begun on another potential, was made for 7 random cases of this sort (1 slower one had not ended, and may do worse). It changed none of 27 barriers by over 0.03 eV, and 1 more had a value in only one of the searches. Rearranged structures are only met by chance, and it met one over 0.1 eV below the usual search's lowest in none of those cases.", "In 4 random cases at steps, one more layer with a finer k-mesh and more vacuum changed barriers by a mean of 0.02 eV (4% of their mean size) and at most 0.05 eV, and adsorption energies by a mean of 0.01 eV (1% or less of their mean size) and at most 0.01 eV. It changed one case's Ehrlich–Schwoebel barriers by more, from +0.09 to -0.06 eV by a hop, and from -0.07 to -0.16 by exchange. Wider terraces weren't tried. "], "meanings": "An adsorption energy is from the clean slab and the free atom, and is negative where the atom binds. The terrace's hop runs along the step, between the first and second rows behind the edge's own. A barrier for descending counts from the lowest site at the brink, or from the terrace's if the brink has none. An Ehrlich–Schwoebel barrier is the descent's saddle less that of the terrace's hop. In an exchange the adatom takes the place of an atom of the edge, and pushes it out to the step's foot. Exchange on the terrace and along the foot isn't covered, though on some (100) faces it is the terrace's easier move.", "doubts": ["Some of these results are doubtful; see the notes after them."], "energies_eV": {"barrier for hopping on the terrace": {"r²SCAN+rVV10": 1.741, "PBEsol": 1.695, "RPBE": 1.589}, "barrier for hopping along the step's foot": {"r²SCAN+rVV10": 1.285, "PBEsol": 1.254, "RPBE": 1.186}, "barrier for descending by a hop": {"r²SCAN+rVV10": 2.099, "PBEsol": 2.229, "RPBE": 1.927}, "barrier for descending by exchange": {"r²SCAN+rVV10": 1.113, "PBEsol": 1.219, "RPBE": 1.023}, "adsorption energy at the step's foot": {"r²SCAN+rVV10": -8.456, "PBEsol": -9.178, "RPBE": -7.643}, "adsorption energy in the rearranged structure": {"r²SCAN+rVV10": -8.528}}, "agreement_between_methods": ["The barrier for hopping along the step's foot spans 0.099 eV among these 3 methods, or 8% of their mean size.", "The adsorption energy at the step's foot spans 1.535 eV among these 3 methods, or 18% of their mean size.", "Of descent by a hop and descent by exchange, descent by exchange is lower in r²SCAN+rVV10, PBEsol and RPBE.", "They agree on the sign of each energy that more than one of them gives."], "rates_per_second": {"about": "At 25, 100, 250 and 400 °C, for crossing one copy of that saddle from the site that its barrier counts from, by transition-state theory with no tunnelling or recrossing. Every method takes r²SCAN+rVV10's prefactors, which treat the adatom alone, on a held slab, as a quantum harmonic oscillator. The prefactors haven't been checked against measurements, and an error of 0.1 eV in a barrier changes a rate 49-fold at 25 °C and 5.6-fold at 400 °C.", "hopping on the terrace": {"prefactor": "2.4e12, 2.4e12, 2.4e12, 2.4e12 (from vibrations of 3.5, 3.5 and 5.6 THz at the site, and 4.6 and 6.3 THz across the saddle)", "r²SCAN+rVV10": "8.9e-18, 7.3e-12, 4.1e-5, 2.2e-1", "PBEsol": "5.3e-17, 3.1e-11, 1.1e-4, 4.9e-1", "RPBE": "3.3e-15, 8.3e-10, 1.2e-3, 3.0e0", "fastest_over_slowest": "3.7e2, 1.1e2, 29, 14"}, "hopping along the step's foot": {"prefactor": "3.9e12, 3.9e12, 3.9e12, 3.9e12 (from vibrations of 3.5, 3.6 and 5.4 THz at the site, and 3.1 and 5.7 THz across the saddle)", "r²SCAN+rVV10": "7.4e-10, 1.7e-5, 1.6e0, 9.3e2", "PBEsol": "2.5e-9, 4.5e-5, 3.2e0, 1.6e3", "RPBE": "3.5e-8, 3.7e-4, 1.5e1, 5.1e3", "fastest_over_slowest": "47, 22, 9, 5.5"}, "descending by a hop": {"prefactor": "2.7e12, 2.7e12, 2.6e12, 2.6e12 (from vibrations of 3.2, 3.4 and 5.6 THz at the site, and 4.1 and 5.9 THz across the saddle)", "r²SCAN+rVV10": "8.8e-24, 1.2e-16, 1.6e-8, 5.1e-4", "PBEsol": "5.6e-26, 2.1e-18, 8.9e-10, 5.4e-5", "RPBE": "7.1e-21, 2.5e-14, 7.2e-7, 9.9e-3", "fastest_over_slowest": "1.3e5, 1.2e4, 8.1e2, 1.8e2"}, "descending by exchange": {"prefactor": "2.4e12, 2.4e12, 2.4e12, 2.4e12 (assumed to be that for hopping on the terrace, so these rates may be tenfold off or more)", "r²SCAN+rVV10": "3.7e-7, 2.2e-3, 4.5e1, 1.1e4", "PBEsol": "5.9e-9, 8.2e-5, 4.3e0, 1.8e3", "RPBE": "1.2e-5, 3.7e-2, 3.3e2, 5.3e4", "fastest_over_slowest": "2.1e3, 4.4e2, 77, 29"}}, "sites_and_saddles_in_r²SCAN+rVV10": {"terrace site": {"nearest_neighbours_A": "2 Ir at 2.43, 2 Ir at 2.44", "distance_beyond_the_edge's_row_A": -4.01, "height_over_the_edge's_row_A": 1.64, "most_displaced_atom_of_the_slab": "Ir, by 0.14 Å", "adatom's_Bader_charge_e": 0.92, "adatom's_Hirshfeld_moment_muB": 0.0, "atoms_around_the_adatom_A": "W 0.00 0.00 0.00; Ir -1.39 1.58 -1.22; Ir 1.39 1.58 -1.22; Ir -1.38 -1.17 -1.64; Ir 1.38 -1.17 -1.64; Ir 0.00 0.48 -3.35"}, "saddle on the terrace": {"energy_over_the_terrace_site_eV": 1.741, "nearest_neighbours_A": "2 Ir at 2.26", "distance_beyond_the_edge's_row_A": -4.02, "height_over_the_edge's_row_A": 1.83, "most_displaced_atom_of_the_slab": "Ir, by 0.20 Å", "adatom's_Bader_charge_e": 0.78, "adatom's_Hirshfeld_moment_muB": 0.0, "change_in_the_work_function_eV": -0.66, "adatom's_rough_share_of_the_motion_along_the_path": 0.96, "atoms_around_the_adatom_A": "W 0.00 0.00 0.00; Ir 0.00 -1.23 -1.89; Ir 0.00 1.75 -1.42; Ir -2.70 -1.08 -1.90; Ir 2.71 -1.08 -1.90; Ir -2.71 1.60 -1.51; Ir 2.71 1.60 -1.51; Ir -1.35 0.52 -3.53; Ir 1.35 0.52 -3.53"}, "site at the brink": {"energy_over_the_terrace_site_eV": 0.312, "nearest_neighbours_A": "2 Ir at 2.43, 2 Ir at 2.48", "distance_beyond_the_edge's_row_A": -1.33, "height_over_the_edge's_row_A": 1.64, "most_displaced_atom_of_the_slab": "Ir, by 0.14 Å", "adatom's_Bader_charge_e": 0.88, "adatom's_Hirshfeld_moment_muB": 0.0, "change_in_the_work_function_eV": -0.72, "atoms_around_the_adatom_A": "W 0.00 0.00 0.00; Ir 1.38 -1.13 -1.64; Ir -1.38 -1.14 -1.64; Ir -1.38 1.55 -1.35; Ir 1.38 1.55 -1.35; Ir 0.00 0.49 -3.39"}, "saddle of the descent by a hop": {"energy_over_the_terrace_site_eV": 2.411, "nearest_neighbours_A": "2 Ir at 2.28", "distance_beyond_the_edge's_row_A": 0.88, "height_over_the_edge's_row_A": 1.68, "most_displaced_atom_of_the_slab": "Ir, by 0.17 Å", "adatom's_Bader_charge_e": 0.72, "adatom's_Hirshfeld_moment_muB": 1.21, "cell's_moment_muB": 1.07, "change_in_the_work_function_eV": -0.82, "adatom's_rough_share_of_the_motion_along_the_path": 0.99, "atoms_around_the_adatom_A": "W 0.00 0.00 0.00; Ir 1.45 -0.59 -1.66; Ir -1.45 -0.59 -1.66; Ir 0.00 1.05 -3.26; Ir 0.00 -1.68 -3.75; Ir 1.36 -3.25 -2.15; Ir -1.36 -3.25 -2.15"}, "saddle of the descent by exchange": {"energy_over_the_terrace_site_eV": 1.425, "nearest_neighbours_A": "1 Ir at 2.32, 1 Ir at 2.37, 1 Ir at 2.41", "distance_beyond_the_edge's_row_A": -0.88, "height_over_the_edge's_row_A": 1.32, "most_displaced_atom_of_the_slab": "Ir, by 1.06 Å, with its neighbours 1 W at 2.32, 2 Ir at 2.57 Å", "adatom's_Bader_charge_e": 1.0, "adatom's_Hirshfeld_moment_muB": 0.0, "change_in_the_work_function_eV": -0.47, "adatom's_rough_share_of_the_motion_along_the_path": 0.42, "atoms_around_the_adatom_A": "W 0.00 0.00 0.00; Ir -1.17 1.91 -0.58; Ir -0.93 -1.60 -1.49; Ir 1.85 1.06 -1.13; Ir 1.81 -1.60 -1.49; Ir 0.45 0.00 -3.13; Ir 0.42 2.73 -2.60; Ir -2.26 0.01 -3.12; Ir -3.55 1.13 -1.13"}, "site at the step's foot": {"nearest_neighbours_A": "1 Ir at 2.45, 1 Ir at 2.46, 2 Ir at 2.49, 1 Ir at 2.70", "distance_beyond_the_edge's_row_A": 2.74, "height_over_the_edge's_row_A": -0.14, "most_displaced_atom_of_the_slab": "Ir, by 0.12 Å", "adatom's_Bader_charge_e": 1.04, "adatom's_Hirshfeld_moment_muB": 0.0, "change_in_the_work_function_eV": -0.33, "atoms_around_the_adatom_A": "W 0.00 0.00 0.00; Ir 1.40 -1.08 -1.70; Ir -1.41 -1.08 -1.70; Ir 1.37 1.59 -1.34; Ir -1.38 1.58 -1.34; Ir 0.00 -2.69 -0.22; Ir 0.00 0.55 -3.48; Ir 2.74 -2.76 -0.25; Ir -2.75 -2.77 -0.25"}, "saddle along the step's foot": {"energy_over_the_terrace_site_eV": 0.984, "nearest_neighbours_A": "1 Ir at 2.32, 1 Ir at 2.46, 1 Ir at 2.59, 1 Ir at 2.70", "distance_beyond_the_edge's_row_A": 2.26, "height_over_the_edge's_row_A": 0.18, "most_displaced_atom_of_the_slab": "Ir, by 0.25 Å", "adatom's_Bader_charge_e": 0.97, "adatom's_Hirshfeld_moment_muB": 0.0, "change_in_the_work_function_eV": -0.29, "adatom's_rough_share_of_the_motion_along_the_path": 0.87, "atoms_around_the_adatom_A": "W 0.00 0.00 0.00; Ir -0.41 -0.56 -2.22; Ir 1.02 -2.19 -0.45; Ir -0.39 2.05 -1.53; Ir -1.72 -2.03 -0.44; Ir 2.32 -0.48 -1.90; Ir 2.31 2.13 -1.67; Ir -3.15 -0.52 -2.01; Ir 0.96 1.08 -3.72; Ir -0.41 -3.26 -2.48; Ir -3.12 2.11 -1.69"}, "rearranged structure": {"energy_over_the_terrace_site_eV": -0.373, "nearest_neighbours_A": "1 Ir at 2.40, 1 Ir at 2.55, 1 Ir at 2.65, 1 Ir at 2.68, 1 Ir at 2.69, 1 Ir at 2.73, 1 Ir at 2.76, 1 Ir at 2.79", "distance_beyond_the_edge's_row_A": -2.57, "height_over_the_edge's_row_A": 0.19, "most_displaced_atom_of_the_slab": "Ir, by 2.41 Å, with its neighbours 1 W at 2.40, 1 Ir at 2.54, 1 Ir at 2.58, 1 Ir at 2.67 Å", "adatom's_Bader_charge_e": 1.3, "adatom's_Hirshfeld_moment_muB": 0.0, "change_in_the_work_function_eV": -0.31, "atoms_around_the_adatom_A": "W 0.00 0.00 0.00; Ir -1.22 -1.57 1.35; Ir -0.02 2.53 0.26; Ir 2.64 -0.08 -0.14; Ir -1.37 1.49 -1.75; Ir 1.33 1.51 -1.78; Ir 1.30 -1.17 -2.10; Ir -1.36 -1.15 -2.11; Ir -2.78 -0.10 -0.09; Ir -0.04 -2.86 -0.48; Ir 2.67 2.57 0.22; Ir -2.74 2.57 0.22; Ir -0.03 0.50 -3.82; Ir 2.67 -2.78 -0.53; Ir -2.74 -2.77 -0.49"}}, "clean_surface": {"work_function_eV": {"r²SCAN+rVV10": 5.59, "PBEsol": 5.56, "RPBE": 5.28}}, "free_atom": {"moment_muB": {"r²SCAN+rVV10": 6.0, "PBEsol": 6.0, "RPBE": 6.0}, "note": "Each is that method's lowest state, while the real atom has 4 unpaired electrons (by ASE's table)."}, "notes_on_the_results": {"doubts": ["The search met a structure in which the atom has gone beneath the surface, or displaced or reacted with its atoms, and which is 0.07 eV lower in r²SCAN+rVV10. So any barriers are those of a metastable adatom, and the barrier to that structure, which wasn't calculated, may be lower."]}, "run_times": ["r²SCAN+rVV10 relaxation of a bulk metal in the DFT code (1 atoms): 12 s on 8 vCPUs (AMD EPYC).", "r²SCAN+rVV10 relaxation of a clean slab (80 atoms): 917 s on 16 vCPUs (AMD EPYC).", "search for sites and paths on the learned potential PET-MAD-S v1.6.0 (81 atoms): 433 s on 8 vCPUs (AMD EPYC).", "r²SCAN+rVV10 single points that steer the search in the DFT code, 6 runs (81 atoms): 645 to 1,330 s each on 16 vCPUs (AMD EPYC, Intel Xeon).", "search for sites and paths on the learned potential PET-OMAD-S v1.0.0, corrected to the DFT points so far, 5 runs (81 atoms): 147 to 492 s each on 8 vCPUs (AMD EPYC, Intel Xeon).", "r²SCAN+rVV10 points that settle a minimum, and its search for lower states, in the DFT code, 5 runs (81 atoms): 1,305 to 3,950 s each on 16 vCPUs (AMD EPYC, Intel Xeon).", "convergence of a site or saddle in the DFT code, with no result as it ran out of memory, 3 runs: 1,651 to 3,505 s each on 16 vCPUs (Intel Xeon).", "r²SCAN+rVV10 points that settle a saddle, and its search for lower states, in the DFT code, 3 runs (81 atoms): 1,734 to 2,934 s each on 32 vCPUs (AMD EPYC, Intel Xeon).", "r²SCAN+rVV10 points that settle a saddle, and its search for lower states, in the DFT code, 2 runs (81 atoms): 2,225 to 2,380 s each on 16 vCPUs (AMD EPYC, Intel Xeon).", "r²SCAN+rVV10 single point of a clean slab, with the search for lower states, in the DFT code (80 atoms): 865 s on 16 vCPUs (AMD EPYC).", "r²SCAN+rVV10 states of a free atom in the DFT code (1 atoms): 43 s on 8 vCPUs (AMD EPYC).", "r²SCAN+rVV10 single points for the adatom's vibrations in the DFT code, 6 runs (81 atoms): 444 to 1,660 s each on 16 vCPUs (AMD EPYC, Intel Xeon).", "PBEsol relaxation of a bulk metal in the DFT code (1 atoms): 8 s on 8 vCPUs (AMD EPYC).", "PBEsol relaxation of a clean slab, 2 runs (80 atoms): 46 to 311 s each on 16 vCPUs (AMD EPYC).", "PBEsol single point of a clean slab, with the search for lower states, in the DFT code (80 atoms): 323 s on 16 vCPUs (AMD EPYC).", "PBEsol states of a free atom in the DFT code (1 atoms): 13 s on 8 vCPUs (AMD EPYC).", "PBEsol points that settle a minimum, and its search for lower states, in the DFT code, 3 runs (81 atoms): 462 to 1,499 s each on 16 vCPUs (AMD EPYC, Intel Xeon).", "PBEsol points that settle a saddle, and its search for lower states, in the DFT code, 5 runs (81 atoms): 597 to 5,469 s each on 16 vCPUs (AMD EPYC, Intel Xeon).", "RPBE relaxation of a bulk metal in the DFT code (1 atoms): 9 s on 8 vCPUs (AMD EPYC).", "RPBE relaxation of a clean slab, 2 runs (80 atoms): 50 to 303 s each on 16 vCPUs (AMD EPYC).", "RPBE single point of a clean slab, with the search for lower states, in the DFT code (80 atoms): 371 s on 16 vCPUs (AMD EPYC).", "RPBE states of a free atom in the DFT code (1 atoms): 13 s on 8 vCPUs (AMD EPYC).", "RPBE points that settle a minimum, and its search for lower states, in the DFT code, 3 runs (81 atoms): 951 to 2,630 s each on 16 vCPUs (Intel Xeon).", "RPBE points that settle a saddle, and its search for lower states, in the DFT code, 5 runs (81 atoms): 603 to 1,940 s each on 16 vCPUs (AMD EPYC, Intel Xeon)."]}